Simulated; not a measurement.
{"formula": "Ca6Ag5Bi", "space_group": "Immm", "property": "Bader charges", "method": {"name": "r²SCAN, with Bader's analysis of the density", "program": "our DFT code", "known_error": "In our tests on over 100 crystals, our DFT code's and VASP's mean charges of an element differed by 0.01 e in the median, and by about 0.3 e at most, in perchlorates, where our DFT code's match a calculation with all the electrons."}, "notes": ["Sites are numbered by element in the order of the structure's list, and are given only where an element's atoms differ by 0.05 e or more.", "A Bader charge is not an oxidation state: in a salt it's usually smaller, and in an alloy it also counts how the atoms share the space.", "Our own script averages the atoms' charges, and gives any maximum of the density on a bond between two like atoms of a non-metal or metalloid to those atoms.", "Electrons between the atoms, as in an electride, count as an atom's unless the density has a maximum there.", "The values leave out spin–orbit coupling."], "structure": {"cell": {"a": 5.205, "b": 7.529, "c": 15.896}, "sites": [["Ca", "4g", 0, 0.2423, 0], ["Ca", "8l", 0, 0.2526, 0.3315], ["Ag", "2b", 0, 0.5, 0.5], ["Ag", "4i", 0, 0, 0.1656], ["Ag", "4j", 0.5, 0, 0.3264], ["Bi", "2c", 0.5, 0.5, 0]], "relaxed_in": "r²SCAN", "starting_structure": "a calculated one from the Alexandria database"}, "values": {"mean_charges_e": {"Ca": 1.35, "Ag": -1.28, "Bi": -1.69}, "charges_of_unlike_sites_e": {"Ag1": -1.26, "Ag2": -1.35, "Ag3": -1.21}, "mean_basin_volumes_Å3": {"Ca": 15.2, "Ag": 35.1, "Bi": 44.9}}, "ground_state": {"method": "r²SCAN", "program": "our DFT code", "energy_above_hull_meV_per_atom": 53, "magnetic_order": "none"}, "run_times": {"this_property": ["Our DFT code, r²SCAN single point with Bader charges (12 atoms, 320 k-points): 18 s on 16 vCPUs (AMD EPYC)."]}}